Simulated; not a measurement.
{"formula": "Na2LaScTe4", "space_group": "P2/m", "property": "effective masses", "method": {"name": "r²SCAN+rVV10 without spin–orbit coupling or phonons, as the bare bands' conductivity masses, averaged over each edge's carriers at 300 K", "program": "The DFT code and BoltzTraP2 26.3.1", "known_error": "In our tests against HSE06 with spin–orbit coupling, r²SCAN's mean masses were 8% off for the electrons of 12 semiconductors and 13% off for the holes of nine, which were mostly too light."}, "notes": ["A carrier's mass is the harmonic mean over directions.", "The distance to the next band is the least at one k-point, among the states within 0.1 eV of the edge.", "Spin–orbit coupling on its heavy atoms can change the masses markedly.", "The remaining notes are on the crystal's structure and ground state.", "The gap in r²SCAN+rVV10 is typically 20 to 30% too narrow, by our tests.", "With spin–orbit coupling a gap in r²SCAN+rVV10 is usually too narrow, so it needn't be nearer the real one than the gap without."], "values": {"electron_mass_mₑ": 0.69, "electron_masses_by_direction_mₑ": {"along b": 0.5, "normal to the bc plane": 0.66, "along c": 1.2}, "electron_density_of_states_mass_mₑ": 1.3, "effective_density_of_conduction_states_at_300_K_per_cm3": 3.5e+19, "conduction_bottom_at": "Γ", "distance_to_the_next_conduction_band_eV": 0.05, "hole_mass_mₑ": 0.59, "hole_masses_by_direction_mₑ": {"at 3° from a": 0.34, "along b": 0.58, "at 3° from the normal to the ab plane": 2.6}, "hole_density_of_states_mass_mₑ": 0.84, "effective_density_of_valence_states_at_300_K_per_cm3": 1.9e+19, "valence_top_at": "Γ", "distance_to_the_next_valence_band_eV": 0.0}, "structure": {"cell": {"a": 7.679, "b": 4.417, "c": 7.837, "beta": 108.94}, "sites": [["Na", "1a", 0, 0, 0], ["Na", "1e", 0.5, 0.5, 0], ["La", "1f", 0, 0.5, 0.5], ["Sc", "1g", 0.5, 0, 0.5], ["Te", "2m", 0.2674, 0, 0.7392], ["Te", "2n", 0.2765, 0.5, 0.2723]], "relaxed_in": "r²SCAN+rVV10", "starting_structure": "a calculated one from the Alexandria database"}, "ground_state": {"method": "r²SCAN+rVV10", "program": "dft", "energy_above_hull_meV_per_atom": 29, "magnetic_order": "none"}, "run_times": {"this_property": ["r²SCAN+rVV10 single point with band energies, 5 runs (8 atoms, 36 k-points): from 6 s (bands at 290 k-points) to 14 s (bands at 72 k-points) on 16 vCPUs, summing to 47 s.", "BoltzTraP2, band interpolation and Boltzmann transport (8 atoms, 5 bands, 589 irreducible k-points): 5 s on 4 vCPUs (AMD EPYC).", "Together these used 13 vCPU-minutes."]}}